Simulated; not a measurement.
{"formula": "MoPt12Ga3", "space_group": "P4/mmm", "property": "magnetocrystalline anisotropy and orbital moments", "method": {"name": "r²SCAN with spin–orbit coupling, in the projected form, by second variation, summed by tetrahedra", "program": "dft", "known_error": "On 20 ferromagnetic metals in our tests, given their measured structures and orders, it had the measured easy direction for 16 and the anisotropy constant within a factor of two for 10, but another order can reverse its sign. r²SCAN has no unique form for spins that can tilt. On 60 random magnets with small cells, in the DFT code but with smearing, older PAW data and coarser k-meshes, the spin–orbit part in its multicollinear form, which we trust less, differed from the projected form's by a median of 21%, and had the other sign for 6. In the projected form, second variation came within 10% of self-consistent runs for 56 of the 58 of those that had both."}, "notes": ["With so heavy an element, second variation can be a third off a self-consistent result.", "The anisotropy is for 0 K, and includes the dipolar energy. We haven't tested the orbital moments against measurements.", "An element's sites are numbered as they come in the structure.", "The remaining notes are on the crystal's structure and ground state.", "r²SCAN can give a metal moments that are too large, or that the real one lacks, and can choose the wrong order."], "caution": "The crystal's structure or ground state is in some doubt; see the notes after the results.", "structure": {"cell": {"a": 3.921, "c": 15.661}, "sites": [["Mo", "1a", 0, 0, 0], ["Pt", "1c", 0.5, 0.5, 0], ["Pt", "1d", 0.5, 0.5, 0.5], ["Pt", "2h", 0.5, 0.5, 0.2486], ["Pt", "4i", 0, 0.5, 0.1229], ["Pt", "4i", 0, 0.5, 0.3755], ["Ga", "1b", 0, 0, 0.5], ["Ga", "2g", 0, 0, 0.2584]], "relaxed_in": "r²SCAN", "starting_structure": "a calculated one from the Alexandria database"}, "values": {"anisotropy_constant_MJ_per_m3": 0.29, "anisotropy_energy_meV_per_magnetic_atom": 0.44, "easy_axis": "c", "direction_is_clear_of_the_k_point_error": true, "orbital_moments_μB": {"spins along c": {"Mo": 0.038, "Pt1": -0.015, "Pt2": 0.003, "Pt5": 0.001}, "spins along a": {"Mo": 0.028, "Pt1": -0.017, "Pt2": 0.001, "Pt5": 0.002}}}, "ground_state": {"method": "r²SCAN", "program": "dft", "energy_above_hull_meV_per_atom": 17, "magnetic_order": "ferromagnetic", "kind_of_order_is_decided_in_this_method": false}, "notes_on_the_results": {"notes": ["Spin–orbit coupling is added to the collinear state by second variation. In r²SCAN the spin moments within atomic spheres are Mo 0.61 μB.", "The easy axis is c. Spins at right angles to it, along a, cost 0.44 meV per magnetic atom more, so K = 0.291 MJ/m³, to within about 0.028 from the k-points and how they are summed.", "In meV per magnetic atom, the energy along a less that along c is made of +0.41 from spin–orbit coupling in second variation with smearing, +0.03 from removing the smearing and +0.00 from the dipolar fields between the atoms (without a sample's shape). Half the change in each element's spin–orbit energy is Mo +0.06, Pt +0.09, Ga +0.00. That splits what two elements cause together equally between them, and would add up to the first part if second order were exact. Here the shares add up to +0.15, which is far from it, so they are at best a rough guide to which element causes the anisotropy.", "Orbital moments are means over a site's atoms, projected on orthogonalised (Löwdin) atomic orbitals, in second variation, and positive where parallel to the atom's spin.", "The dipolar part is summed over the spin density of the run without spin–orbit coupling. It leaves out each atom's field on itself, taking an atom to be all the points that lie nearest to it.", "In its projected form, r²SCAN sees the spin density only along the direction that is being tested, so a tilt of the spins away from that direction has no exchange field.", "By the DFT code's own check, second variation's spin–orbit part may be off even in sign, through terms of higher order in the coupling or too coarse a k-mesh.", "The finest k-mesh has 1,600 points. The directions' energies are summed on it by tetrahedra, which have no smearing but converge more slowly with the k-mesh. The density, the spin and orbital moments and the elements' shares have a Gaussian smearing of 0.1 eV. The PAW data and the cutoff, of 627 eV, are the defaults of the DFT code.", "The remaining notes are on the crystal's structure and ground state.", "The magnetic order is undecided, since the lowest states are too close to rank with confidence."]}, "run_times": {"this_property": ["r²SCAN single point (16 atoms, 200 k-points, spin-polarised): 48 s on 8 vCPUs (Intel Xeon).", "NumPy and SciPy, dipolar sum over the spin density: 8 s on 8 vCPUs (Intel Xeon).", "r²SCAN single point with force-theorem magnetic anisotropy, continued from the converged state (16 atoms, 200 k-points, 1,600-point k-mesh for the non-self-consistent bands, spin-polarised): 6.4 min on 8 vCPUs (Intel Xeon).", "Together these used 59 vCPU-minutes."]}}